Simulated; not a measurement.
{"formula": "Sr5V3O12Cl", "space_group": "P6_3/m", "property": "spin–orbit splittings at the band edges", "method": {"name": "r²SCAN with spin–orbit coupling", "program": "dft", "known_error": "In our tests on 11 semiconductors with no atom heavier than tellurium, r²SCAN's split-off energies were typically 5% under the measured ones (in Carrier and Wei, arXiv:cond-mat/0403409), while its gaps are usually too narrow, and its spin splittings have had only one test against measurement (Sakano et al., arXiv:1205.3005)."}, "notes": ["The bands, and so the gap, were made self-consistent with spin–orbit coupling, with no atom moved.", "The crystal has an inversion, which with time reversal keeps every level twofold, so no band's spins are split.", "Coordinates of k are in the reciprocal axes of the conventional cell.", "The remaining notes are on the crystal's structure and ground state.", "In our tests on thirteen oxides of pentavalent V, the gap in r²SCAN was from 13% narrower than the measured one to 30% wider, and more often wider."], "structure": {"cell": {"a": 10.236, "c": 7.278}, "sites": [["Sr", "4f", "1/3", "2/3", -0.0024], ["Sr", "6h", 0.2516, -0.0007, 0.25], ["V", "6h", 0.0337, 0.6267, 0.25], ["O", "6h", 0.1298, 0.5287, 0.25], ["O", "6h", 0.4884, 0.3301, 0.25], ["O", "12i", 0.0956, 0.7424, 0.0637], ["Cl", "2b", 0, 0, 0]], "relaxed_in": "r²SCAN", "starting_structure": "a measured one from the Crystallography Open Database"}, "values": {"r²SCAN_gap_without_the_coupling_eV": 4.37, "r²SCAN_gap_with_the_coupling_eV": 4.36, "valence_top_at": "M", "conduction_bottom_at": "near k = (0, 0, 0.25)", "valence_spin_splitting_meV": 0, "valence_spin_splitting_coefficient_α_eV_Å": 0, "conduction_spin_splitting_meV": 0, "conduction_spin_splitting_coefficient_α_eV_Å": 0}, "ground_state": {"method": "r²SCAN", "program": "dft", "energy_above_hull_meV_per_atom": 0, "magnetic_order": "none"}, "notes_on_the_results": {"notes": ["Without the coupling, neither edge is a threefold level that lies clear of the other bands, so no split-off energy is given."]}, "run_times": {"this_property": ["r²SCAN+SOC single point with band energies (42 atoms, 36 k-points, with a search for the band edges over many further k-points): 50 s on 16 vCPUs (AMD EPYC)."]}}